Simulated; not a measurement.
{"formula": "K2MgNpSe4", "space_group": "P2/m", "property": "band gap", "method": {"name": "HSE06, without phonons or spin–orbit coupling", "program": "dft", "known_error": "We have no test on such magnets, and in our tests on four magnetic dioxides of actinides HSE06 missed the measured gap by 0.3 eV on average."}, "notes": ["Whether the gap is direct is judged in the zone of the magnetic cell, which is twice as large as the crystal's primitive cell and folds its bands.", "Spin–orbit coupling, which is left out, splits a partly filled f shell, and may change this gap markedly.", "The remaining notes are on the crystal's structure and ground state.", "A partly filled 5f shell has several states in r²SCAN, and a calculation can end in one that is up to 0.1 eV per atom above the lowest, with another gap and another ranking of the magnetic orders.", "The ground state's moments on neptunium are the spins alone, without the orbital moments that spin–orbit coupling brings. The real moments on neptunium, and their order, may be quite different, or they may vanish.", "r²SCAN puts the filled 5f levels of neptunium too high and the empty ones too low, so the real gap may be much wider than r²SCAN's.", "r²SCAN+rVV10 can choose the wrong magnetic order, or give one to a crystal that really has none."], "caution": "Some of these results are doubtful; see the notes after them.", "values": {"band_gap_eV": 2.16, "gap_type": "indirect", "least_direct_gap_eV": 2.38, "band_gap_with_spin_orbit_eV": null}, "structure": {"cell": {"a": 7.03, "b": 4.167, "c": 7.911, "beta": 107.71}, "sites": [["K", "1a", 0, 0, 0], ["K", "1e", 0.5, 0.5, 0], ["Mg", "1f", 0, 0.5, 0.5], ["Np", "1g", 0.5, 0, 0.5], ["Se", "2m", 0.2316, 0, 0.6979], ["Se", "2n", 0.2615, 0.5, 0.2932]], "relaxed_in": "r²SCAN+rVV10", "starting_structure": "a calculated one from the Alexandria database"}, "ground_state": {"method": "r²SCAN+rVV10", "program": "dft", "energy_above_hull_meV_per_atom": 13, "band_gap_eV": 1.16, "band_gap_with_spin_orbit_eV": 1.06, "magnetic_order": "antiferromagnetic"}, "notes_on_the_results": {"notes": ["HSE06's state is the lower of two that were found with the d or f orbitals filled differently, by 16 meV per atom.", "HSE06 with spin–orbit coupling isn't set up here for magnets. The change that the coupling makes in r²SCAN+rVV10 would leave a gap of 2.06 eV, but what it does to this partly filled shell there needn't hold in HSE06."]}, "run_times": {"this_property": ["HSE06 single point with band energies, 2 runs (16 atoms, 18 k-points, bands at 10 k-points, spin-polarised): 12 to 13 min each on 16 vCPUs (Intel Xeon).", "PBEsol+U single point, 2 runs (16 atoms, 6 k-points, spin-polarised): 30 to 37 s each on 4 vCPUs (Intel Xeon).", "PBEsol+U search for the lowest filling of the orbitals (16 atoms, 6 k-points, spin-polarised, light settings): 5.2 min on 4 vCPUs (Intel Xeon).", "Together these used 7.1 vCPU-hours."]}}